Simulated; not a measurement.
{"series": "Ir(hfac)* → Ir(CF3C(O)CC(CF3)O)* + H* (hfac is hexafluoroacetylacetonate, C5HO2F6), on the clean faces of conductors", "what_changes": "the face", "about": "These values are gathered from the members' own records, and the series may have further members that aren't given here. A pair of members is compared in the methods that have both. The methods disagree on it if two put it in opposite orders, each by more than any stated margin, and it's otherwise too close to tell if one is within that margin. Signs are counted likewise. A percentage is null where the mean size is within the margin. Agreement between methods doesn't show that they're right.", "quantities": [{"quantity": "the reaction's energy, in eV", "methods_and_checks": ["Plane-wave PAW DFT. rev-vdW-DF2 made the structures and vibrations, from starts that learned potentials proposed, and r²SCAN+rVV10, optB88-vdW and RPBE are single points on those structures. optB88-vdW is close kin to rev-vdW-DF2, so their agreement shows little, and RPBE has no dispersion, so it binds large fragments too weakly. A star marks what is adsorbed. Each fragment is alone in its cell on a clean face, where a film that grows is crowded and rough. Energies are electronic, with no zero-point energy unless they say so. Against 9 binding energies of H, O and small molecules on Ru, Rh and Ir, derived from measurements, the mean absolute error was 0.33 eV (29% of the mean size) in rev-vdW-DF2, 0.49 (43%) in r²SCAN+rVV10, 0.33 (29%) in optB88-vdW and 0.29 (25%) in RPBE. In rev-vdW-DF2, all of them were too strong. RPBE's error is mostly that of NH₃ and two alkanes, which it binds too weakly or not at all. In rev-vdW-DF2, 7 differences between them of over 0.2 eV (0.61 on average) were 25% off, and 100% had the right sign. So rev-vdW-DF2 missed our pass mark (0.2 eV and 25%, with differences under 50% off and 85% right in sign). Trends between faces are barely tested. No measured case had a halogen, a precursor or a large ligand, or was on Mo or a compound. In all 26 whole reactions that were checked against tabulated enthalpies (of metal halides, carbonyls and RuO₄), all four methods put the way from the gaseous precursor to the film too far uphill, by a mean 1.6 to 1.9 eV a molecule (47% to 57% of the mean size). Their spread doesn't show this error, and how it's shared among the steps is unknown."], "members": [{"member": "Ir(100)", "rev-vdW-DF2": -0.32, "r²SCAN+rVV10": -0.35, "optB88-vdW": -0.29, "RPBE": -0.43}, {"member": "Ir(111)", "rev-vdW-DF2": 0.0, "r²SCAN+rVV10": -0.38, "optB88-vdW": 0.13, "RPBE": 1.36}, {"member": "Ir(211)", "rev-vdW-DF2": -0.21, "r²SCAN+rVV10": -0.14, "optB88-vdW": -0.21, "RPBE": -0.29}], "agreement": {"margin": 0.05, "all methods but RPBE": {"on_each_member's_sign": {"agree": 2, "disagree": 1}, "on_each_pair's_order": {"agree": 1, "disagree": 1, "too_close_to_tell": 1}}, "all methods": {"on_each_member's_sign": {"agree": 2, "disagree": 1}, "on_each_pair's_order": {"agree": 1, "disagree": 1, "too_close_to_tell": 1}}, "r²SCAN+rVV10 against rev-vdW-DF2": {"on_each_member's_sign": {"agree": 2, "disagree": 0, "too_close_to_tell": 1}, "on_each_pair's_order": {"agree": 1, "disagree": 1, "too_close_to_tell": 1}, "mean_difference": -0.113, "mean_absolute_difference_as_percent_of_the_mean_size": 90.6, "mean_absolute_difference_in_changes_between_members_as_percent_of_their_mean_size": 140.6}, "optB88-vdW against rev-vdW-DF2": {"on_each_member's_sign": {"agree": 2, "disagree": 0, "too_close_to_tell": 1}, "on_each_pair's_order": {"agree": 3, "disagree": 0}, "mean_difference": 0.0533, "mean_absolute_difference_as_percent_of_the_mean_size": 30.2, "mean_absolute_difference_in_changes_between_members_as_percent_of_their_mean_size": 40.6}, "RPBE against rev-vdW-DF2": {"on_each_member's_sign": {"agree": 2, "disagree": 0, "too_close_to_tell": 1}, "on_each_pair's_order": {"agree": 3, "disagree": 0}, "mean_difference": 0.39, "mean_absolute_difference_as_percent_of_the_mean_size": 292.5, "mean_absolute_difference_in_changes_between_members_as_percent_of_their_mean_size": 459.4}}}, {"quantity": "the barrier, as the rise from the reactants to the highest of them, the top and the products, in eV", "methods_and_checks": ["Plane-wave PAW DFT. rev-vdW-DF2 made the structures and vibrations, from starts that learned potentials proposed, and r²SCAN+rVV10, optB88-vdW and RPBE are single points on those structures. optB88-vdW is close kin to rev-vdW-DF2, so their agreement shows little, and RPBE has no dispersion, so it binds large fragments too weakly. A star marks what is adsorbed. Each fragment is alone in its cell on a clean face, where a film that grows is crowded and rough. Energies are electronic, with no zero-point energy unless they say so. Against 15 barriers of small molecules on Ru, Rh, Ir and NiAl, derived from measurements (three are those of functionals that match molecular beams, one of them RPBE), the mean absolute error was 0.41 eV (46% of the mean size) in rev-vdW-DF2, 0.50 (55%) in r²SCAN+rVV10, 0.35 (39%) in optB88-vdW and 0.16 (18%) in RPBE. On average rev-vdW-DF2 put the 7 from the gas 0.56 eV (77%) too low, the 5 splittings on the surface 0.29 eV (31%) too low and the 3 recombinations 0.28 eV (22%) too high. In rev-vdW-DF2, 29 differences between them of over 0.2 eV (0.87 on average) were 58% off, and 86% had the right sign. So rev-vdW-DF2 missed our pass mark (0.2 eV and 25%, with differences under 50% off and 85% right in sign). RPBE met it. Trends between faces are barely tested. No measured case had a halogen, a precursor or a large ligand, or was on Mo or a silicide. In all 26 whole reactions that were checked against tabulated enthalpies (of metal halides, carbonyls and RuO₄), all four methods put the way from the gaseous precursor to the film too far uphill, by a mean 1.6 to 1.9 eV a molecule (47% to 57% of the mean size). Their spread doesn't show this error, and how it's shared among the steps is unknown."], "members": [{"member": "Ir(100)", "rev-vdW-DF2": 0.82, "r²SCAN+rVV10": 0.86, "optB88-vdW": 0.88, "RPBE": 0.74}, {"member": "Ir(111)", "rev-vdW-DF2": 1.24, "r²SCAN+rVV10": 1.02, "optB88-vdW": 1.4, "RPBE": 2.58}, {"member": "Ir(211)", "rev-vdW-DF2": 0.64, "r²SCAN+rVV10": 0.72, "optB88-vdW": 0.69, "RPBE": 0.73}], "agreement": {"margin": 0.05, "all methods but RPBE": {"on_each_member's_sign": {"agree": 3, "disagree": 0}, "on_each_pair's_order": {"agree": 3, "disagree": 0}}, "all methods": {"on_each_member's_sign": {"agree": 3, "disagree": 0}, "on_each_pair's_order": {"agree": 2, "disagree": 0, "too_close_to_tell": 1}}, "r²SCAN+rVV10 against rev-vdW-DF2": {"on_each_member's_sign": {"agree": 3, "disagree": 0}, "on_each_pair's_order": {"agree": 3, "disagree": 0}, "mean_difference": -0.0333, "mean_absolute_difference_as_percent_of_the_mean_size": 12.6, "mean_absolute_difference_in_changes_between_members_as_percent_of_their_mean_size": 50.0}, "optB88-vdW against rev-vdW-DF2": {"on_each_member's_sign": {"agree": 3, "disagree": 0}, "on_each_pair's_order": {"agree": 3, "disagree": 0}, "mean_difference": 0.09, "mean_absolute_difference_as_percent_of_the_mean_size": 10.0, "mean_absolute_difference_in_changes_between_members_as_percent_of_their_mean_size": 18.3}, "RPBE against rev-vdW-DF2": {"on_each_member's_sign": {"agree": 3, "disagree": 0}, "on_each_pair's_order": {"agree": 2, "disagree": 0, "too_close_to_tell": 1}, "mean_difference": 0.45, "mean_absolute_difference_as_percent_of_the_mean_size": 55.9, "mean_absolute_difference_in_changes_between_members_as_percent_of_their_mean_size": 236.7}}}]}